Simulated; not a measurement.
{"film": "amorphous In–Ga oxide (In:Ga = 3:1)", "defect": "an oxygen vacancy", "method": "Plane-wave PAW DFT in VASP 6.6.1, with the potentials In_d, Ga_d_GW, Zn, O and H, at 450 eV, in a periodic amorphous cell of about 72 metal atoms, made self-consistent at the one k-point (¼, ¼, ¼). Each run begins with a rough one in PBEsol, which in a charged cell gives a BRMIX warning, as it starts from neutral atoms. Every run is a single point at a structure that r²SCAN relaxed in our DFT code, in a cell that a learned potential had quenched. A defect's structure is a minimum from a search about one site. It needn't be the lowest there, nor its charge the stable one. The cell has one defect for about 100 O, and a uniform background cancels any charge. Its O are matched to the perfect film's by the least movement, which also names any vacant site, and a distance from the defect is from the nearest of that site and its H. r²SCAN and LAK are meta-GGAs, and HSE06 is a screened hybrid. A hyperfine coupling, as ESR or ENDOR sees it, is between the cell's one unpaired electron and a nucleus, with the atoms at rest, scalar relativity and no spin–orbit coupling. It has an isotropic (Fermi contact) part and a dipolar one, and its principal values include both. The core's polarisation is included for O, and left out for the metals. The nuclear g-factors are 5.586 for ¹H, −0.758 for ¹⁷O, 1.231 for ¹¹⁵In, 1.344 for ⁶⁹Ga and 0.350 for ⁶⁷Zn, from PySCF's table. An atom's spin is that within its own sphere, so the atoms' spins add up to less than one, and H's small sphere holds only about 37% of a neutral H atom's. The spread is the share of the atoms over which the spin lies, by the participation ratio of their spins' sizes. The pattern's standard deviation is that in field of all the ESR lines together, resolved splittings included, from the couplings of all the cell's In, Ga and H, taken as those isotopes, over all directions, at a g of 2 and in a much greater field. It isn't one line's width, and where one nucleus gives most of it, ESR may see separate lines. In, Ga and Zn count as bonded to O within 2.65, 2.35 and 2.5 Å, and to H within 2.45, 2.2 and 2.25, and H to O within 1.3.", "film's_making": "The film is modelled by 8 cubic, periodic and stoichiometric cells of 180 atoms, with no surface and no hydrogen of their own. A learned potential cooled each from a melt, at 10 K/ps from 1,900 to 700 K, at no pressure. r²SCAN relaxed the cells to zero pressure, though a cube keeps a shear stress of about 1 GPa, and aged them: it put a vacancy (neutral, and +2) or a proton at each O, or a hydride beside each metal atom, relaxed, undid that and relaxed again, and kept any form that was over 0.04 eV lower with no O–O or metal–metal bond. A wider search can still find lower ones. A sputtered or ALD film isn't made so, and its structure may differ.", "known_errors": "Such a form is almost never the stable one, and many sites have none. Of about 2,100, 99% lay over the mean of the two neighbouring charges in HSE06, and a neutral H atom by 1.7 to 3.2 eV. In eight small radicals in r²SCAN, each element's largest principal values were on average within 3% of those of PySCF with all electrons. In another, whose spin lies in a p orbital of O, r²SCAN's isotropic part there was 50% too large, and HSE06's 4%. At a Zn with spin in its d shell, the core's term that is left out can exceed the isotropic coupling. In six defects' cells in r²SCAN, four k-points moved the largest isotropic coupling by at most 3%, though in three the gap closed, so a larger cell, which wasn't tried, might not hold the electron so. LAK's and HSE06's values are at r²SCAN's structure, and would differ at their own. No second code has repeated a film.", "lab_check": "Against the largest principal values at ten nuclei, of interstitial Zn in ZnSe, H in CaF₂, muonium in MgO and the radicals ZnH, GaO and InO, HSE06's median miss was 5%, with eight within 30%, which passes our bars of 15% and three quarters. r²SCAN's was 5%, and LAK's 6%. But the only Ga and In among them, in GaO and InO, were 46 and 68% too small in HSE06, 30 and 44% in r²SCAN, and 10 and 12% in LAK. We found no measured coupling of a vacancy, or in a film.", "series": "Hyperfine couplings: oxygen vacancies in amorphous In–Ga oxide (In:Ga = 3:1)", "cell": {"name": "cell 3, site 130", "atoms_with_no_defect": "In54 Ga18 O108", "side_Å": 13.35, "film's_density_g/cm³": 6.51}, "charge": "+1", "metals_about_the_vacant_site_in_the_perfect_film": "In3", "atoms_within_4_Å_of_the_defect_or_described_below,_by_their_numbers_in_this_cell,_xyz_in_Å": "the vacant site: 0.00 0.00 0.00; In 6: -0.32 1.89 -0.96; In 9: 2.13 0.50 0.81; In 33: -0.93 -1.96 -1.05; O 89: -1.92 -1.54 0.77; O 129: -2.30 1.33 -0.94; In 28: -2.57 0.55 1.03; O 123: 1.54 2.46 -0.22; O 158: 1.04 1.22 2.54; O 149: 3.00 0.33 -1.07; O 115: 0.82 -2.20 -2.22; O 82: -1.78 -0.93 -2.77; O 164: 0.36 1.89 -2.93; O 111: -1.89 -0.02 2.97; O 140: 1.03 -3.48 0.35; O 159: 2.71 -0.99 2.27; Ga 67: -0.51 1.02 3.53; O 175: -2.33 2.44 1.96; O 132: -0.72 3.84 -0.12", "about_this_form": ["In r²SCAN this form's highest filled level lies over the conduction edge or within 0.6 eV of it, so in a larger cell the band may take its electrons."], "electrons": "one more than O²⁻, OH⁻, H⁻ and H₂ need", "spin's_spread": {"r²SCAN": 0.097, "LAK": 0.085, "HSE06": 0.076}, "atom_with_the_most_spin_in_its_sphere": {"r²SCAN": "In 6", "LAK": "In 6", "HSE06": "In 6"}, "nuclei,_which_are_any_H_and_the_atoms_with_the_most_spin_or_contact_density": [{"nucleus": "¹¹⁵In of atom 6", "neighbours": "O at 2.06, 2.08, 2.08 and 2.17 Å; nearest metal Ga at 3.15 Å", "from_the_defect_Å": 2.14, "in_the_perfect_film": "O at 2.08, 2.08, 2.10, 2.12 and 2.20 Å; nearest metal Ga at 3.18 Å", "moved_from_there_Å": 0.05, "spin_in_s,_p_and_d": {"r²SCAN": "0.040 0.031 0.011", "LAK": "0.040 0.035 0.011", "HSE06": "0.047 0.032 0.012"}, "isotropic_coupling_MHz": {"r²SCAN": 1236, "LAK": 1227, "HSE06": 1324}, "principal_values_MHz": {"r²SCAN": [1195, 1198, 1314], "LAK": [1182, 1183, 1317], "HSE06": [1281, 1282, 1409]}}, {"nucleus": "¹⁷O of atom 129", "neighbours_(and_how_many_O_each_metal_has)": "In at 2.06 Å (4 O), In at 2.14 Å (5 O), In at 2.30 Å (6 O), In at 2.41 Å (6 O)", "from_the_defect_Å": 2.82, "in_the_perfect_film": "In at 2.08 Å (5 O), In at 2.17 Å (5 O), In at 2.24 Å (6 O), In at 2.35 Å (6 O)", "moved_from_there_Å": 0.1, "spin_in_s,_p_and_d": {"r²SCAN": "0.008 0.057 0.000", "LAK": "0.008 0.062 0.000", "HSE06": "0.009 0.058 0.000"}, "isotropic_coupling_MHz": {"r²SCAN": -71, "LAK": -71, "HSE06": -77}, "principal_values_MHz": {"r²SCAN": [-60, -60, -94], "LAK": [-60, -60, -94], "HSE06": [-65, -65, -101]}}, {"nucleus": "¹⁷O of atom 123", "neighbours_(and_how_many_O_each_metal_has)": "Ga at 1.93 Å (5 O), In at 2.08 Å (4 O), In at 2.24 Å (6 O), In at 2.30 Å (5 O)", "from_the_defect_Å": 2.91, "in_the_perfect_film": "Ga at 1.90 Å (5 O), In at 2.10 Å (5 O), In at 2.20 Å (6 O), In at 2.32 Å (6 O)", "moved_from_there_Å": 0.04, "spin_in_s,_p_and_d": {"r²SCAN": "0.007 0.056 0.000", "LAK": "0.007 0.060 0.000", "HSE06": "0.008 0.057 0.000"}, "isotropic_coupling_MHz": {"r²SCAN": -66.4, "LAK": -68.2, "HSE06": -71.6}, "principal_values_MHz": {"r²SCAN": [-54.9, -55.4, -88.9], "LAK": [-56.9, -57.2, -90.6], "HSE06": [-59.4, -60.1, -95.3]}}, {"nucleus": "¹¹⁵In of atom 9", "neighbours": "O at 2.08, 2.11, 2.16, 2.17 and 2.30 Å; nearest metal In at 3.33 Å", "from_the_defect_Å": 2.34, "in_the_perfect_film": "O at 2.11, 2.17, 2.18, 2.19, 2.21 and 2.32 Å; nearest metal In at 3.21 Å", "moved_from_there_Å": 0.17, "spin_in_s,_p_and_d": {"r²SCAN": "0.021 0.017 0.006", "LAK": "0.021 0.018 0.006", "HSE06": "0.024 0.018 0.006"}, "isotropic_coupling_MHz": {"r²SCAN": 638, "LAK": 577, "HSE06": 660}, "principal_values_MHz": {"r²SCAN": [614, 618, 683], "LAK": [549, 554, 627], "HSE06": [634, 638, 708]}}, {"nucleus": "¹¹⁵In of atom 33", "neighbours": "O at 2.02, 2.11, 2.12 and 2.18 Å; nearest metal Ga at 3.12 Å", "from_the_defect_Å": 2.41, "in_the_perfect_film": "O at 2.05, 2.15, 2.17, 2.23 and 2.24 Å; nearest metal Ga at 3.14 Å", "moved_from_there_Å": 0.24, "spin_in_s,_p_and_d": {"r²SCAN": "0.014 0.007 0.003", "LAK": "0.012 0.006 0.004", "HSE06": "0.015 0.008 0.003"}, "isotropic_coupling_MHz": {"r²SCAN": 415, "LAK": 326, "HSE06": 415}, "principal_values_MHz": {"r²SCAN": [405, 406, 435], "LAK": [315, 317, 346], "HSE06": [403, 405, 436]}}, {"nucleus": "¹¹⁵In of atom 28", "neighbours": "O at 2.05, 2.12, 2.13, 2.14 and 2.20 Å; nearest metal In at 3.12 Å", "from_the_defect_Å": 2.82, "in_the_perfect_film": "O at 2.09, 2.13, 2.14, 2.17 and 2.20 Å; nearest metal In at 3.15 Å", "moved_from_there_Å": 0.14, "spin_in_s,_p_and_d": {"r²SCAN": "0.005 0.000 0.000", "LAK": "0.004 -0.001 0.000", "HSE06": "0.006 0.001 0.000"}, "isotropic_coupling_MHz": {"r²SCAN": 168, "LAK": 122, "HSE06": 177}, "principal_values_MHz": {"r²SCAN": [165, 166, 173], "LAK": [119, 121, 127], "HSE06": [173, 174, 183]}}], "ESR_pattern's_standard_deviation_mT": {"whole": {"r²SCAN": 152.6, "LAK": 145.3, "HSE06": 160.7}, "without_the_nucleus_that_adds_most": {"r²SCAN": 84.8, "LAK": 72.1, "HSE06": 85.5}}, "run_times": ["r²SCAN single point with spin, and hyperfine couplings, in VASP (179 atoms): 1,456 s on 16 vCPUs (Intel Xeon).", "LAK single point with spin, and hyperfine couplings, in VASP (179 atoms): 2,737 s on 16 vCPUs (AMD EPYC).", "HSE06 single point with spin, and hyperfine couplings, in VASP (179 atoms): 2,946 s on 32 vCPUs (AMD EPYC)."]}